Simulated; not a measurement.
{"formula": "Sr2AlSi", "space_group": "P2_1/m", "property": "electric field gradients and quadrupole couplings", "method": {"name": "r²SCAN", "program": "dft", "known_error": "In our tests on 74 crystals, 83 quadrupole couplings of various elements lay typically 10% from the measured ones, and within 25% four times in five, though small ones can be far off."}, "notes": ["The gradients are for atoms at rest. Vzz is the tensor's principal value of largest size. A coupling is the size of eQVzz/h, for the isotope's tabulated quadrupole moment Q (Stone, IAEA, INDC(NDS)-0833, 2021). A site's number counts its element's sites in the structure's order."], "caution": "Some of these results are doubtful; see the notes after them.", "structure": {"cell": {"a": 6.429, "b": 4.249, "c": 9.37, "beta": 107.19}, "sites": [["Sr", "2e", 0.2043, 0.25, 0.4253], ["Sr", "2e", 0.7176, 0.25, 0.9329], ["Al", "2e", 0.6581, 0.25, 0.2782], ["Si", "2e", 0.1577, 0.25, 0.7823]], "relaxed_in": "r²SCAN", "starting_structure": "a calculated one from the Alexandria database"}, "values": {"sites": {"Sr1": {"Vzz_1e21_V_per_m2": 1.07, "asymmetry": 0.02, "isotope": "87Sr", "quadrupole_coupling_size_MHz": 7.89, "highest_NQR_line_MHz": 1.32}, "Sr2": {"Vzz_1e21_V_per_m2": 1.41, "asymmetry": 0.9, "isotope": "87Sr", "quadrupole_coupling_size_MHz": 10.4, "highest_NQR_line_MHz": 1.61}, "Al": {"Vzz_1e21_V_per_m2": -0.53, "asymmetry": 0.7, "Vzz_axis": "at 56° to its shortest bond (to Si)", "isotope": "27Al", "quadrupole_coupling_size_MHz": 1.88, "highest_NQR_line_MHz": 0.522}, "Si": {"Vzz_1e21_V_per_m2": 0.4, "asymmetry": 0.38}}}, "ground_state": {"method": "r²SCAN", "program": "dft", "energy_above_hull_meV_per_atom": 33, "magnetic_order": "none"}, "notes_on_the_results": {"notes": ["By Löwdin's projections, Al's p orbital along the axis of Vzz holds 0.85 electrons, and the two across it 0.76 each on average. These counts move charge from anions to cations, so they compare only between sites with like neighbours, and to about 0.03 electron. In our tests an imbalance of under 0.2 electron followed the gradient poorly.", "At Sr1, Sr2 and Si, a coarser mesh of k-points may change the gradient by up to a quarter, or by 0.04 × 10²¹ V/m² where it is small.", "Where the asymmetry is near 1, Vzz's sign and axis say little.", "The remaining notes are on the crystal's structure and ground state.", "Another structure of this formula, one built by analogy with a form of Sr₂GaSi, in space group Amm2, lies 12 meV per atom below the crystal."]}, "run_times": {"this_property": ["r²SCAN single point with electric field gradients, 2 runs (8 atoms): 9 s (770 k-points) and 20 s (1,680 k-points) on 16 vCPUs (AMD EPYC).", "r²SCAN single point (8 atoms, 360 k-points): 9 s on 16 vCPUs (AMD EPYC).", "Together these used 10 vCPU-minutes."]}}